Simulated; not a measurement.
{"formula": "Ca2InMoO6", "space_group": "C2/m", "property": "magnetic ground state among collinear orders", "method": {"name": "r²SCAN+U (U = 2.7 eV on Mo)", "program": "dft", "known_error": "On oxides and halides with a U in our tests, it told rightly whether a magnet has a net moment or is an antiferromagnet in 158 of 184, missed measured ordered moments by 0.3 μB on average, and gave an order to 10 of 11 that really have none. Its competing phases and elements may have used any of our builds. Put on one zero, their energies agreed within 0.13 meV per atom in nine of ten, but about one magnetic run in fifty ended in another state."}, "notes": ["The moments are spins alone, and a site's is that within a sphere whose radius is about 0.4 of its atom's shortest bond. That holds only a third to three quarters of a 4d or 5d ion's spin.", "A label such as O2 counts that element's sites, in the structure's order.", "The gap in r²SCAN+U may be too narrow, but a U on Mo or W can also open a gap in a crystal that is really a metal.", "A U can give moments to a compound with one d electron that really has none, as it does the metal SrVO₃, and VO₂, whose ions really pair."], "caution": "Some of these results are doubtful; see the notes after them.", "values": {"magnetic_order": "antiferromagnetic", "kind_of_order_is_decided_in_this_method": true, "net_moment_μB_per_formula_unit": 0.0, "site_moments_μB": {"Mo": [0.53, -0.53], "O2": [0.03, -0.03]}, "list_of_orders": [{"order": "the ground state's order (spins opposed in 3/5 of the Mo–Mo pairs at 5.61 Å and all at 5.68 Å)", "energy_meV_per_magnetic_atom": -3.6}, {"order": "spins opposed in 2/5 of the Mo–Mo pairs at 5.61 Å and all at 5.68 Å", "energy_meV_per_magnetic_atom": -3.6}, {"order": "spins opposed in 3/5 of the Mo–Mo pairs at 5.61 Å and none at 5.68 Å", "energy_meV_per_magnetic_atom": -0.3}, {"order": "parallel spins", "energy_meV_per_magnetic_atom": 0}]}, "structure": {"cell": {"a": 9.661, "b": 5.677, "c": 5.614, "beta": 125.44}, "sites": [["Ca", "4i", 0.2495, 0, 0.7205], ["In", "2a", 0, 0, 0], ["Mo", "2d", 0, 0.5, 0.5], ["O", "4i", 0.2707, 0, 0.1596], ["O", "8j", 0.0644, 0.2566, 0.3218]], "relaxed_in": "r²SCAN+U (U = 2.7 eV on Mo)", "starting_structure": "a calculated one from the Alexandria database"}, "ground_state": {"method": "r²SCAN+U", "program": "dft", "energy_above_hull_meV_per_atom": 51}, "notes_on_the_results": {"notes": ["By their coarse meshes of k-points, the list's energies can be several meV off.", "Spins are opposed in 3/5 of the Mo–Mo pairs at 5.61 Å and in all at 5.68 Å. The spins form alternating (1 1 −1) layers, 4.0 Å apart.", "This is the lowest state found from seven collinear starts. The list's distances and energies, per Mo, are from rougher runs with fewer k-points, on the structure relaxed from parallel spins. With the full k-points, and relaxed only where that promised a gain, this state lies 3.6 meV per Mo below parallel spins. Relaxing this order promised next to no gain, so its structure is the one to which the parallel start relaxed. The list leaves out further states, from +0.5 up.", "The electrons with a U may settle in several states, and this is the lowest that a search found in this cell. A run that starts from free atoms' orbitals, with high parallel spins, ends instead in another insulating state. That lies 2 meV per atom above the lowest state that a search of the orbitals finds, with both on a starting guess that a learned potential had relaxed and DFT hadn't."]}}